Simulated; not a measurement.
{"formula": "Sc3Pd2Al9", "space_group": "Immm", "property": "plasma frequency and Fermi velocity", "method": {"name": "r²SCAN", "program": "The DFT code and BoltzTraP2 26.3.1", "known_error": "In our tests on 28 metals, its plasma frequencies missed the measured ones by 13% in the median and were mostly too high, most of all in the magnets Fe and FeSn, at 1.7 and 2.6 times the measured."}, "notes": ["BoltzTraP2 interpolated the bands from 1031 irreducible k-points. The sums over the Fermi surface are at 300 K, without spin–orbit coupling. The plasma frequency is Drude's, unscreened. All electrons are taken to have one mean free path λ, which isn't calculated. Correlations that make electrons heavier are left out."], "values": {"plasma_frequency_eV": 2.72, "rms_fermi_velocity_1e5_m_per_s": 3.29, "resistivity_times_mean_free_path_1e-16_ohm_m2": 26.0, "lowest_plasma_frequency_eV": 2.55, "highest_plasma_frequency_eV": 2.94, "resistivity_times_mean_free_path_along_best_axis_1e-16_ohm_m2": 18.7, "resistivity_times_mean_free_path_along_worst_axis_1e-16_ohm_m2": 34.8}, "structure": {"cell": {"a": 4.185, "b": 9.652, "c": 11.908}, "sites": [["Sc", "2a", 0, 0, 0], ["Sc", "4i", 0, 0, 0.2909], ["Pd", "4h", 0, 0.1772, 0.5], ["Al", "2d", 0.5, 0, 0.5], ["Al", "8l", 0, 0.2869, 0.1388], ["Al", "8l", 0, 0.3685, 0.3548]], "relaxed_in": "r²SCAN", "starting_structure": "a calculated one from the Alexandria database"}, "ground_state": {"method": "r²SCAN", "program": "dft", "energy_above_hull_meV_per_atom": 58, "magnetic_order": "none"}, "notes_on_the_results": {"notes": ["The plasma frequency is 2.94 eV along b, 2.65 along a and 2.55 along c, with a root mean square of 2.72. On their own k-mesh, these sums have 0.45 states per eV and atom at the Fermi level.", "The resistivity times λ is 18.7 × 10⁻¹⁶ Ω m² along b, 30.0 along a and 34.8 along c, with a harmonic mean of 26.0."]}, "run_times": {"this_property": ["r²SCAN single point with band energies, 7 runs (14 atoms, 192 k-points): from 9 s (bands at 60 k-points) to 24 s (bands at 1,031 k-points) on 16 vCPUs, summing to 1.8 min.", "BoltzTraP2, band interpolation and Boltzmann transport, 4 runs (14 atoms, 5 bands): from 4 s (60 irreducible k-points) to 8 s (1,031 irreducible k-points) on 4 vCPUs (AMD EPYC), summing to 20 s.", "Together these used 31 vCPU-minutes."]}}